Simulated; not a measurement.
{"formula": "Ca2SiB2O7", "space_group": "P-42_1m", "property": "electric field gradients and quadrupole couplings", "method": {"name": "r²SCAN", "program": "dft", "known_error": "In our tests on 74 crystals, 83 quadrupole couplings of various elements lay typically 10% from the measured ones, and within 25% four times in five, though small ones can be far off."}, "notes": ["The gradients are for atoms at rest. Vzz is the tensor's principal value of largest size. A coupling is the size of eQVzz/h, for the isotope's tabulated quadrupole moment Q (Stone, IAEA, INDC(NDS)-0833, 2021). A site's number counts its element's sites in the structure's order.", "The remaining notes are on the crystal's structure and ground state.", "The gap in r²SCAN is typically 20 to 30% too narrow, by our tests."], "values": {"sites": {"Ca": {"Vzz_1e21_V_per_m2": 2.37, "asymmetry": 0.71, "isotope": "43Ca", "quadrupole_coupling_size_MHz": 2.34, "highest_NQR_line_MHz": 0.475}, "Si": {"Vzz_1e21_V_per_m2": 2.62, "asymmetry": 0.0}, "B": {"Vzz_1e21_V_per_m2": -1.33, "asymmetry": 0.47, "Vzz_axis": "at 14° to its shortest bond (to O)", "isotope": "11B", "quadrupole_coupling_size_MHz": 1.3, "highest_NQR_line_MHz": 0.675}, "O1": {"Vzz_1e21_V_per_m2": 9.37, "asymmetry": 0.49, "isotope": "17O", "quadrupole_coupling_size_MHz": 5.8, "highest_NQR_line_MHz": 1.67}, "O2": {"Vzz_1e21_V_per_m2": 6.55, "asymmetry": 0.16, "isotope": "17O", "quadrupole_coupling_size_MHz": 4.05, "highest_NQR_line_MHz": 1.21}, "O3": {"Vzz_1e21_V_per_m2": 8.17, "asymmetry": 0.61, "isotope": "17O", "quadrupole_coupling_size_MHz": 5.06, "highest_NQR_line_MHz": 1.43}}}, "structure": {"cell": {"a": 7.103, "c": 4.806}, "sites": [["Ca", "4e", 0.1604, 0.6604, 0.4895], ["Si", "2a", 0, 0, 0], ["B", "4e", 0.3671, 0.8671, 0.038], ["O", "2c", 0, 0.5, 0.8414], ["O", "4e", 0.3559, 0.8559, 0.7513], ["O", "8f", 0.0788, 0.1764, 0.8132]], "relaxed_in": "r²SCAN", "starting_structure": "a measured one from the Crystallography Open Database"}, "ground_state": {"method": "r²SCAN", "program": "dft", "energy_above_hull_meV_per_atom": 0, "magnetic_order": "none"}, "notes_on_the_results": {"notes": ["By Löwdin's projections, B's p orbital along the axis of Vzz holds 0.63 electrons, and the two across it 0.58 each on average. These counts move charge from anions to cations, so they compare only between sites with like neighbours, and to about 0.03 electron. So small an imbalance says little about the gradient."]}, "run_times": {"this_property": ["r²SCAN single point with electric field gradients (24 atoms, 160 k-points): 31 s on 4 vCPUs (AMD EPYC).", "r²SCAN single point (24 atoms, 160 k-points): 46 s on 4 vCPUs (AMD EPYC).", "Together these used 5.1 vCPU-minutes."]}}